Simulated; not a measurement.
{"formula": "Ba2ZnN2", "space_group": "I4/mmm", "property": "point defect", "of": {"defect": "N on Zn's site"}, "method": {"name": "HSE06 supercell at one k-point, with the atoms held where r²SCAN left them after a search in PBEsol, and corrected for its size", "program": "VASP 6.6.1, with our DFT code for the band gap and the permittivities, and pydefect 0.10.1 for the correction"}, "notes": ["Charges from +3 to +1 were calculated, in a supercell of 60 atoms whose images lie 11.8 Å apart. There, at one mean-value k-point, away from Γ, VASP relaxed eight defect structures with PBEsol, and then, with r²SCAN, the best at each charge that the defect held. A relaxation stops, often at its first step in the second functional, once it is predicted to gain under 4 meV more in the first or 8 meV in the second, and that gain is counted. One that runs out of steps may have up to 50 meV left. The size correction (after Kumagai and Oba) uses a static permittivity of 23 to 32 by axis.", "Only the nearest neighbours are listed, so longer bonds may be left out."], "caution": "Some of these results are doubtful; see the notes after them.", "structure": {"cell": {"a": 4.175, "c": 12.904}, "sites": [["Ba", "4e", 0, 0, 0.3444], ["Zn", "2a", 0, 0, 0], ["N", "4e", 0, 0, 0.1409]], "relaxed_in": "r²SCAN", "starting_structure": "a measured one from the Crystallography Open Database"}, "values": {"host_band_gap_eV": 1.28, "stable_charges": null, "transition_levels": [{"charges": "+3/+1", "above_valence_band_eV": 0.78, "below_conduction_band_eV": 0.49}, {"charges": "+1/0", "above_valence_band_eV": null, "below_conduction_band_eV": null}]}, "ground_state": {"method": "r²SCAN", "program": "our DFT code", "energy_above_hull_meV_per_atom": 0, "magnetic_order": "none"}, "notes_on_the_results": {"notes": ["VASP then ran HSE06 on three of the defect's structures and on the perfect cell, with the atoms held. Those are the states that were stable in r²SCAN or might become so, and the hybrid hasn't tested any other charge. The valence-band top is the perfect cell's highest level, moved by r²SCAN's step from its k-point to the true top, and the gap of 1.3 eV is HSE06's by our DFT code.", "The study in r²SCAN has these doubts. No charge more negative than +1 was calculated. The defect may rearrange again to take more carriers, so which of those are stable isn't known. The hybrid ran only on its structures, so a level beside a charge of 0 isn't settled here either.", "As the Fermi level rises through the gap, the defect's charge seems to go from +3 to +1, then 0. (+3/+1) lies 0.78 eV above the valence-band top and 0.49 eV below the conduction-band bottom. It takes more than one electron at once, but there the charge +2 lies 0.08 eV higher, so near that a negative U isn't shown. (+1/0) isn't settled: at a charge of 0, its electron might trap itself in so polar a crystal, and no distortion that would trap it was calculated. It isn't known whether the defect can turn negative.", "Counting from the valence-band top, the study from r²SCAN's energies, in the same gap, has (+3/+1) at 0.72 eV; (+1/0) not settled. Not all of that study's levels are settled.", "At a charge of +3, it has 2 N at 1.19 Å, where Zn had 2 N at 1.82 Å. At a charge of +1, it has 2 N at 1.32 Å, where Zn had 2 N at 1.82 Å, and lies 0.6 Å off the site.", "At a charge of +2, HSE06 leaves a force of 1.2 eV/Å, net of any in the perfect cell, on an atom of a localised state that misses being stable by 0.08 eV, so that state might gain up to some tenths of an eV by relaxing.", "Not every starting structure settled in the search for a distortion that traps an electron at a charge of +3, so a lower state at a charge of +2 may have been missed.", "The remaining notes are on the crystal's structure and ground state.", "At its size, the gap in r²SCAN is typically 20 to 40% too narrow, by our tests, and can be under half the real one."], "on_the_method": {"known_error": "This sort of defect wasn't checked systematically, but donors' levels deeper than 0.1 eV were 0.3 eV from measured ones on average, and anion vacancies' 0.5 eV."}}, "run_times": {"this_property": ["Our DFT code, r²SCAN single point (5 atoms, 100 k-points): 3 s on 4 vCPUs (Intel Xeon 6975P-C).", "Our DFT code, HSE06 single point with band energies (5 atoms, 147 k-points, bands at 1 k-point): 31 s on 16 vCPUs (AMD EPYC).", "Our DFT code, r²SCAN single point with band energies (5 atoms, 147 k-points, bands at 4 k-points): 6 s on 4 vCPUs (AMD EPYC).", "Our DFT code, r²SCAN DFPT Γ-point phonons, permittivity and Born charges with their ground state (5 atoms, 400 k-points, further k-points of its own for the field's response): 21 s on 16 vCPUs (AMD EPYC).", "pydefect, finite-size charge corrections, 17 runs: 2 to 4 s each on 4 vCPUs (AMD EPYC), summing to 48 s.", "Its runs, timed or not, include those on the perfect crystal, and the semilocal search for the defect's structures."]}}